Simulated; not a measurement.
{"formula": "ThOSe", "space_group": "P4/nmm", "property": "Seebeck coefficient against doping and temperature", "of": {"carriers": "holes"}, "method": {"name": "Boltzmann equation at a constant relaxation time, on r²SCAN's bands with spin–orbit coupling", "program": "The DFT code and BoltzTraP2 26.3.1", "known_error": "In our only tests with gaps over 1 eV in r²SCAN, on three oxides and TiCoSb, whose gaps reach 2.2 eV, it fell short of all 14 measured coefficients, typically by a third."}, "notes": ["BoltzTraP2 interpolated the bands from 98 k-points that symmetry leaves distinct, and misses further points near the edges by about 1 meV.", "Each mass is that of one parabolic band with as many holes and the same conductivity or Seebeck coefficient.", "The values without an axis are for grains of all orientations side by side.", "While one sign of carrier conducts, the coefficient depends on how the relaxation time changes with energy, and not on its length. The second set of values has scattering in proportion to the density of states, which in doped crystals missed measurements by more, nearly always falling short, and sometimes had the wrong sign.", "Doping only moves the Fermi level in the static crystal's bands, which is crude at 10²¹ per cm³. Phonon drag and polarons are left out, and whether the crystal can be so doped or so heated isn't calculated.", "The remaining notes are on the crystal's structure and ground state.", "The gap in r²SCAN is typically 20 to 30% too narrow, by our tests.", "With spin–orbit coupling a gap in r²SCAN is usually too narrow, so it needn't be nearer the real one than the gap without."], "caution": "Some of these results are doubtful; see the notes after them.", "structure": {"origin_choice": 2, "cell": {"a": 4.038, "c": 7.071}, "sites": [["Th", "2c", 0.25, 0.25, 0.1876], ["O", "2a", 0.75, 0.25, 0], ["Se", "2c", 0.25, 0.25, 0.6384]], "relaxed_in": "r²SCAN", "starting_structure": "a measured one from the Crystallography Open Database"}, "values": {"net_doping_per_cm3": [1e+18, 1e+19, 1e+20, 1e+21], "seebeck_coefficient_microvolt_per_K": {"300 K": [391, 209, 99, 29], "600 K": [528, 335, 173, 57], "900 K": [591, 409, 226, 85]}, "seebeck_coefficient_with_scattering_by_density_of_states_microvolt_per_K": {"300 K": [312, 130, 35, 2], "600 K": [424, 233, 86, 8], "900 K": [482, 304, 134, 21]}, "seebeck_coefficient_by_axis_microvolt_per_K": {"a": {"300 K": [386, 204, 95, 30], "600 K": [522, 329, 169, 61], "900 K": [586, 406, 226, 92]}, "c": {"300 K": [414, 233, 113, 25], "600 K": [552, 358, 184, 46], "900 K": [606, 418, 229, 64]}}, "conductivity_over_relaxation_time_1e18_per_ohm_m_s": {"300 K": [0.06, 0.56, 4.4, 32], "600 K": [0.047, 0.46, 4.1, 30], "900 K": [0.041, 0.4, 3.8, 28]}, "conductivity_over_relaxation_time_by_axis_1e18_per_ohm_m_s": {"a": {"300 K": [0.073, 0.68, 5.0, 36], "600 K": [0.055, 0.54, 4.7, 34], "900 K": [0.047, 0.46, 4.3, 32]}, "c": {"300 K": [0.032, 0.31, 3.1, 25], "600 K": [0.031, 0.31, 3.1, 23], "900 K": [0.029, 0.29, 2.8, 20]}}, "undoped_seebeck_coefficient_microvolt_per_K": {"600 K": -60, "900 K": -72}, "undoped_seebeck_coefficient_with_scattering_by_density_of_states_microvolt_per_K": {"600 K": -94, "900 K": -188}, "undoped_seebeck_coefficient_by_axis_microvolt_per_K": {"a": {"600 K": -104, "900 K": -113}, "c": {"600 K": 134, "900 K": 102}}, "undoped_conductivity_over_relaxation_time_1e18_per_ohm_m_s": {"600 K": 0.00015, "900 K": 0.0077}, "undoped_conductivity_over_relaxation_time_by_axis_1e18_per_ohm_m_s": {"a": {"600 K": 0.00018, "900 K": 0.0094}, "c": {"600 K": 8.1e-05, "900 K": 0.0044}}, "undoped_carriers_of_each_sign_per_cm3": {"600 K": 1400000000000000.0, "900 K": 8.4e+16}, "fermi_level_below_the_valence_band_top_eV": {"300 K": [-0.05, 0.02, 0.13, 0.39], "600 K": [-0.17, -0.05, 0.1, 0.38], "900 K": [-0.33, -0.15, 0.05, 0.36]}, "conductivity_mass_in_electron_masses": {"300 K": [0.47, 0.5, 0.65, 0.88], "600 K": [0.6, 0.61, 0.68, 0.93], "900 K": [0.69, 0.7, 0.74, 0.99]}, "seebeck_mass_in_electron_masses": {"300 K": [0.45, 0.48, 0.77, 0.95], "600 K": [0.65, 0.67, 0.81, 0.97], "900 K": [0.79, 0.8, 0.86, 1.0]}, "highest_power_factor_over_relaxation_time_1e10_W_per_m_K2_s": {"300 K": 4.7, "600 K": 14, "900 K": 24}, "doping_at_that_power_factor_per_cm3": {"300 K": 2e+20, "600 K": 3e+20, "900 K": 4e+20}, "seebeck_coefficient_at_that_power_factor_microvolt_per_K": {"300 K": 78, "600 K": 119, "900 K": 139}, "with_a_coefficient_of_at_least_100_microvolt_per_K": {"highest_power_factor_over_relaxation_time_1e10_W_per_m_K2_s": {"300 K": 4.2}, "doping_at_that_power_factor_per_cm3": {"300 K": 1e+20}, "seebeck_coefficient_at_that_power_factor_microvolt_per_K": {"300 K": 100}}, "gap_of_these_bands_eV": 1.03}, "ground_state": {"method": "r²SCAN", "program": "dft", "energy_above_hull_meV_per_atom": 0, "magnetic_order": "none"}, "notes_on_the_results": {"notes": ["The undoped crystal's own electrons and holes change the coefficient by 10 μV/K or more up to 10¹⁸ per cm³ at 900 K, and the second set's often at heavier doping and lower temperature too. Those values hang on the gap, and on giving electrons and holes the same relaxation time. r²SCAN usually makes a gap too narrow. HSE06 gives these bands a gap of 1.36 eV.", "The bands have a gap of 1.03 eV, against a gap of 1.23 eV without spin–orbit coupling. r²SCAN puts empty f bands too low and filled ones too high, so these results would be unreliable if the narrow f bands of Th lay near a band edge, which this calculation doesn't tell.", "Within 0.3 eV of their top, the valence bands have maxima at Γ (one valley) and at Γ (one valley, 0.11 eV lower).", "The undoped values hang on the gap, and the coefficient above all on the assumption that electrons and holes have the same relaxation time. At 600 and 900 K they hold only for a perfect crystal, since a real one's defects can outnumber so few carriers. At 300 K the gap is too wide for the sums to give them.", "The highest power factor is sought among the dopings of 10¹⁷ to 10²¹ per cm³ that give the coefficient the carriers' own sign, and leave the Fermi level within 0.5 eV of the gap. At 300 K its coefficient is under 100 μV/K in size, so the carriers' own conduction of heat would leave a poor thermoelectric."]}, "run_times": {"this_property": ["r²SCAN+SOC single point with band energies, 2 runs (6 atoms, 72 k-points): 8 s (bands at 50 k-points) and 10 s (bands at 48 k-points) on 16 vCPUs (Intel Xeon).", "r²SCAN+SOC single point with band energies (6 atoms, 72 k-points, bands at 24 k-points): 26 s on 4 vCPUs (Intel Xeon).", "BoltzTraP2, band interpolation and Boltzmann transport (6 atoms, 5 bands, 98 irreducible k-points): 5 s on 4 vCPUs (AMD EPYC).", "BoltzTraP2, band interpolation and search for valleys (6 atoms, 5 bands, 98 irreducible k-points): 3 s on 4 vCPUs (AMD EPYC).", "Together these used 7.1 vCPU-minutes."]}}